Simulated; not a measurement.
{"property": "XPS core-level shifts at a defect", "host": "bixbyite In₂O₃", "formula": "In2O3", "space_group": "Ia-3", "defect": "Ti on a site of In next to an interstitial O", "symbol": "Ti_In–O_i(+1)", "charge": 1, "series": ["Core-level shifts of Ti in bixbyite In₂O₃", "Core-level shifts of the host's atoms around a guest on a site of In next to an interstitial O in bixbyite In₂O₃"], "method": "Every value is calculated by DFT, and not measured, in the plane-wave PAW program VASP 6.6.1. The cell has 160 sites, on a lattice from r²SCAN in our DFT code, with one mean-value k-point, a cutoff of 410 eV and the PAW files In_d, O and Ti_sv. The start is the lowest state of this charge in an earlier search of many sites, shapes and spins, in r²SCAN and HSE06. Its relaxation is in the meta-GGA r²SCAN, as a closed shell. That state's bonds, charges and core levels are used to choose at most three atoms, within 5.5 Å of the defect. On that structure, r²SCAN, the screened hybrid HSE06 and the GGA PBEsol give each one's binding energy as the difference of two total energies (ΔSCF), without and with a whole core hole. Its electron leaves the cell, the valence electrons relax, and the atoms and the other core electrons are held. The hole has no spin, and there is no spin–orbit coupling. Such an energy holds a constant of the PAW file, so only its shift is given, from a reference in the same supercell. Our own code aligns each cell with the perfect one by its far atoms' core levels, and takes out the potential of a charged defect's images, as Kumagai and Oba's point charges (Phys. Rev. B 89, 195205) in the crystal's calculated static permittivity. Bader charges are from critic2, with the smooth valence density summed in the whole density's basins, so they can differ from all-electron ones. The warm-ups start from neutral atoms' density, which in a charged cell draws a harmless warning from VASP's mixer (BRMIX).", "definitions": "A positive shift is to a higher binding energy. It's that between two peaks of one sample, with one Fermi level, in the limit of few defects. A defect that moves the Fermi level also moves all the peaks together, which isn't counted. A charged defect's own potential is counted, with no screening by free carriers or by a nearby defect of the other sign. The initial-state part is from the Kohn–Sham core level in the ground state, and the screening part is the rest, which is negative where the electrons screen the hole better than at the reference. The final state is the one that an SCF with a closed shell reached, and there are no satellites, widths or intensities. Few atoms lie beside a dilute defect, so a shift doesn't show that its peak could be seen. A small v is a vacancy.", "lab_check": "This method missed its lab check, whose mark was a mean miss of 25%. On 36 shifts of a host's atom with one or two known bonds changed, r²SCAN's mean miss was 0.63 eV, or 56% of the measured shifts' mean size (59% in HSE06 and 52% in PBEsol). Of the 34 that were measured at 0.3 eV or more, it gave 33 the right sign and 1 almost no shift, but it gave the smaller shift of Si–H in silicon the wrong sign. All are lines of O, C, Si, Ge or As, so no metal's line was checked, and none was measured at a lone defect in a bulk crystal. They are of the same bond at a surface, at an interface or in a film, where its strain, screening and charge differ. Our shift was too large in 13 of the 14 where our defect was charged (mostly O–H), and too small in 15 of the 22 where it was neutral. On 6 shifts between two forms of a guest, mostly in heavily doped or implanted samples, r²SCAN's mean miss was 2.55 eV (89%), with every sign right. Most of that miss is from two shifts in SiO₂ between forms of opposite charge, which it made about 2.5 times too large.", "known_error": "In our tests in r²SCAN, a cell about twice as large moved 35 shifts at 16 charged defects by a mean 0.02 eV (1.5% of their mean size) and at most 0.08, and 12 shifts at 6 neutral ones by a mean 0.04 eV (6%) and at most 0.15, at a deep defect in silicon. A cutoff of 600 eV with harder PAW files for the light elements moved 20 shifts by a mean 0.01 eV (0.7%). Like atoms' core levels in the perfect cells differ by up to 0.04 eV, and mostly by under 0.01, so a shift of under 0.1 eV means little. Searching 61 defects again, with three times the random moves, found a lower state at 7 of their 183 stable charges (4%).", "lines": [{"line": "Ti 2p", "atom": "Ti2", "which": "the defect's own Ti", "neighbours_in_r²SCAN": "7 O at 1.97 to 2.15 Å", "Bader_charge_in_r²SCAN_e": 2.29, "against": "the line of Ti_In(+1) in the same crystal", "shift_eV": {"r²SCAN": -0.07, "HSE06": -0.09, "PBEsol": -0.08}, "agreement_between_methods": "The three methods agree that it's within 0.1 eV of zero. They span 0.02 eV.", "parts_in_r²SCAN_eV": {"initial_state": -0.04, "screening": -0.03}, "alignment_and_images_included_in_r²SCAN_eV": 0.04, "reference_sites_in_r²SCAN": [{"neighbours": "6 O at 1.94 to 2.16 Å", "Bader_charge_e": 2.31}]}, {"line": "O 1s", "atom": "O1", "which": "part of the defect itself, on no site of O's own or sharing one", "neighbours_in_r²SCAN": "1 O at 1.47 Å, 1 Ti at 1.98 Å and 1 In at 2.18 Å", "Bader_charge_in_r²SCAN_e": -0.64, "against": "the line of O in the perfect crystal", "shift_eV": {"r²SCAN": 2.59, "HSE06": 2.74, "PBEsol": 2.46}, "agreement_between_methods": "The three methods agree on the sign. They span 0.28 eV, or 11% of their mean size.", "parts_in_r²SCAN_eV": {"initial_state": 2.27, "screening": 0.32}, "alignment_and_images_included_in_r²SCAN_eV": 0.28, "reference_sites_in_r²SCAN": [{"neighbours": "4 In at 2.13 to 2.23 Å", "Bader_charge_e": -1.29}]}, {"line": "O 1s", "atom": "O3", "which": "of the O at and around the defect, the one with the largest initial-state shift, which is bonded to the defect's own O", "neighbours_in_r²SCAN": "1 O at 1.47 Å, 1 Ti at 2.02 Å and 2 In at 2.21 to 2.33 Å", "Bader_charge_in_r²SCAN_e": -0.69, "against": "the line of O in the perfect crystal", "shift_eV": {"r²SCAN": 2.92, "HSE06": 3.04, "PBEsol": 2.81}, "agreement_between_methods": "The three methods agree on the sign. They span 0.23 eV, or 8% of their mean size.", "parts_in_r²SCAN_eV": {"initial_state": 2.7, "screening": 0.22}, "alignment_and_images_included_in_r²SCAN_eV": 0.28, "reference_sites_in_r²SCAN": [{"neighbours": "4 In at 2.13 to 2.23 Å", "Bader_charge_e": -1.29}]}], "structure_in_r²SCAN": {"shape": "One O lies between the sites, with 1 O at 1.47 Å, 1 Ti at 1.98 Å and 1 In at 2.18 Å. One Ti lies on a 6-fold site of In, with 7 O at 1.97 to 2.15 Å. Those two atoms are 1.98 Å apart. Of the host's other atoms, these have drawn apart: In–O from 2.21 to 3.03 Å. The site of In that holds Ti is of kind 2 of 2, which has 6 O at 2.13 to 2.23 Å in the perfect crystal.", "largest_force_eV_per_Å": 0.03, "triplet_above_the_closed_shell_at_this_structure_and_k_point_eV": 2.35, "nearest_and_most_shifted_atoms": {"columns": "atom, x, y and z (Å from the defect's middle), Bader charge (e), and initial-state shift (eV; In 3d, O 1s and Ti 2p) from its own site in the perfect crystal, or for one of the defect's own atoms from its reference", "rows": ["O1 0.682 0.111 0.705 -0.64 +2.27", "Ti2 -0.682 -0.111 -0.705 +2.29 -0.04", "O3 -0.168 1.306 0.640 -0.69 +2.70", "O4 -1.596 -1.044 0.766 -1.25 +0.46", "O5 -1.979 -1.161 -1.839 -1.27 +0.47", "O6 0.587 -1.532 -1.377 -1.25 +0.43", "O7 -1.923 1.412 -1.362 -1.26 +0.39", "O8 0.706 1.107 -1.803 -1.27 +0.38", "In9 2.060 0.243 2.389 +1.95 +0.29", "O10 3.025 1.566 0.872 -1.28 +0.42", "In11 1.564 2.541 -0.320 +1.94 +0.52", "O12 3.086 -1.239 1.301 -1.27 +0.28", "O13 0.816 -1.232 3.271 -1.28 +0.29", "O14 0.743 1.544 3.579 -1.28 +0.56", "In15 2.230 -2.525 -0.284 +1.94 +0.40", "In16 -0.633 -2.569 -2.855 +1.94 +0.30", "In17 -0.655 2.624 2.343 +1.94 +0.43", "In18 -0.605 -2.517 2.225 +1.94 +0.43"]}, "references": {"Ti_In(+1)": "One Ti lies on a 6-fold site of In, with 6 O at 1.94 to 2.16 Å. The site of In that holds Ti is of kind 2 of 2, which has 6 O at 2.13 to 2.23 Å in the perfect crystal."}, "primitive_cell_Å": ["5.0785 5.0785 5.0785", "5.0785 -5.0785 -5.0785", "-5.0785 5.0785 -5.0785"], "supercell_matrix": [[-1, 1, 0], [-1, -1, -2], [-1, -2, -1]], "nearest_image_Å": 14.4}, "run_times": ["r²SCAN relaxation in VASP, with core levels and a triplet's single point, 2 runs (160 to 161 atoms): 1,064 to 1,177 s each on 16 vCPUs (AMD EPYC).", "r²SCAN relaxation of the perfect cell in VASP, with core levels and Bader charges (160 atoms): 545 s on 16 vCPUs (AMD EPYC).", "r²SCAN single point in VASP, and its Bader charges in critic2, 3 runs (160 to 161 atoms): 601 to 965 s each on 16 vCPUs (AMD EPYC, Intel Xeon).", "r²SCAN single points without a core hole and with each, in VASP, from a semilocal warm-up, 3 runs (160 to 161 atoms): 1,473 to 4,305 s each on 16 vCPUs (AMD EPYC).", "HSE06 single point without a core hole, in VASP, from a semilocal warm-up, 3 runs (160 to 161 atoms): 1,614 to 2,934 s each on 16 vCPUs (AMD EPYC, Intel Xeon).", "HSE06 single point with a core hole, in VASP, from a semilocal warm-up, 5 runs (160 to 161 atoms): 2,709 to 23,486 s each on 16 vCPUs (AMD EPYC).", "PBEsol single points without a core hole and with each, in VASP, from a semilocal warm-up, 3 runs (160 to 161 atoms): 446 to 1,650 s each on 16 vCPUs (AMD EPYC).", "PBEsol single point without a core hole, in VASP, from a semilocal warm-up (160 atoms): 215 s on 16 vCPUs (AMD EPYC)."]}